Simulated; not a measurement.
{"formula": "NaBa4Sb3O12", "space_group": "Im-3m", "property": "point defect", "of": {"defect": "Mg on Na's site"}, "method": {"name": "HSE06 supercell at one k-point, with the atoms held where r²SCAN left them after a search in PBEsol, and corrected for its size", "program": "VASP 6.6.1, with our DFT code for the band gap and the permittivities, and pydefect 0.10.1 for the correction"}, "notes": ["Charges from +1 to −1 were calculated, in a supercell of 80 atoms whose images lie 11.7 Å apart. There, at one mean-value k-point, away from Γ, VASP relaxed nine defect structures with PBEsol, and then, with r²SCAN, the best at each charge that the defect held. A relaxation stops, often at its first step in the second functional, once it is predicted to gain under 4 meV more in the first or 8 meV in the second, and that gain is counted. One that runs out of steps may have up to 50 meV left. The size correction (after Kumagai and Oba) uses a static permittivity of 23.", "Only the nearest neighbours are listed, so longer bonds may be left out.", "The remaining notes are on the crystal's structure and ground state.", "The gap in r²SCAN is typically 20 to 30% too narrow, by our tests."], "caution": "Some of these results are doubtful; see the notes after them.", "values": {"host_band_gap_eV": 3.58, "stable_charges": [1, 0], "further_charges_may_be_stable": true, "transition_levels": [{"charges": "+1/0", "above_valence_band_eV": 3.58, "below_conduction_band_eV": 0.0, "kind": "shallow donor"}]}, "structure": {"cell": {"a": 8.3}, "sites": [["Na", "2a", 0, 0, 0], ["Ba", "8c", 0.25, 0.25, 0.25], ["Sb", "6b", 0, 0.5, 0.5], ["O", "12d", 0.25, 0, 0.5], ["O", "12e", 0.2724, 0, 0]], "relaxed_in": "r²SCAN", "starting_structure": "a measured one from the Crystallography Open Database"}, "ground_state": {"method": "r²SCAN", "program": "our DFT code", "energy_above_hull_meV_per_atom": 0, "magnetic_order": "none"}, "notes_on_the_results": {"notes": ["VASP then ran HSE06 on two of the defect's structures and on the perfect cell, with the atoms held. Those are the states that were stable in r²SCAN or might become so, and the hybrid hasn't tested any other charge. The valence-band top is the perfect cell's highest level, moved by r²SCAN's step from its k-point to the true top, and the gap of 3.6 eV is HSE06's by our DFT code. These values leave out spin–orbit coupling, which hardly changes the ground state's gap.", "As the Fermi level rises through the gap, the defect's charge goes from +1 to 0. (+1/0) is shallow: no deeper state of its electron was found, and a hydrogen-like model with a calculated band mass of 0.37 free-electron masses binds it by under 0.01 eV. No negative state was found to be stable in the gap.", "Counting from the valence-band top, the study from r²SCAN's energies, in the same gap, has (+1/0) shallow, under 0.01 eV from the conduction-band bottom by a hydrogen-like model.", "At a charge of +1, it has 6 O at 2.15 to 2.19 Å, where Na had 6 O at 2.26 Å.", "At a charge of −1 the extra electrons spread widely from each of the search's usual starting structures that settled in PBEsol, whose conduction band lies too low. So three distorted starting structures were relaxed again at a k-point where that band lies 0.58 eV higher. None gave a settled structure with those electrons localised in the gap. A DX centre isn't ruled out.", "A shallow level's depth isn't the hybrid's own, since the model takes its mass and permittivity from the study in r²SCAN. HSE06 often makes so wide a gap too narrow, by a few tenths of an eV or, in the widest, by over 2 eV, so levels may lie further from one edge or both than is given, and one just inside the true gap may be missed."], "on_the_method": {"known_error": "Twenty donors' levels were 0.13 eV from measured ones on average, but the eight deeper than 0.1 eV were 0.3 off and the worst 1.2."}}, "run_times": {"this_property": ["Our DFT code, r²SCAN single point (20 atoms, 32 k-points): 13 s on 4 vCPUs (Intel Xeon).", "Our DFT code, HSE06 single point (20 atoms, 32 k-points): 36 s on 16 vCPUs (Intel Xeon).", "Our DFT code, r²SCAN single point with band energies (20 atoms, 4×4×4 k-mesh, bands at 4 k-points): 13 s on 4 vCPUs (Intel Xeon).", "Our DFT code, r²SCAN DFPT Γ-point phonons, permittivity and Born charges with their ground state (20 atoms, 4×4×4 k-mesh, further k-points of its own for the field's response): 60 s on 16 vCPUs (Intel Xeon).", "pydefect, finite-size charge corrections, 10 runs: 2 to 3 s each on 4 vCPUs, summing to 24 s.", "Its runs, timed or not, include those on the perfect crystal, and the semilocal search for the defect's structures."]}}